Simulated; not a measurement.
{"material": "Al0.75Sc0.25N with Mg on 4.17% of the cation sites and Hf on 4.17% of the cation sites, stress-free", "series": ["Wurtzites with 2 Mg on cation sites and 2 Hf on cation sites, in a cell of 48 formula units, stress-free: the host changes", "Al0.75Sc0.25N with 2 Mg on cation sites and 2 X on cation sites, in a cell of 48 formula units, stress-free: the element X changes", "Al0.75Sc0.25N with n Mg on cation sites and n Hf on cation sites, in a cell of 48 formula units, stress-free: the number n changes", "Al0.75Sc0.25N with 2 X on cation sites and 2 Hf on cation sites, in a cell of 48 formula units, stress-free: the element X changes"], "method": "Plane-wave PAW DFT in our DFT code, with static nuclei, in a neutral periodic cell of 48 formula units, Al32Sc12Hf2Mg2N48. Structures were searched with the learned potential PET-MAD, which also proposed the steps, and relaxed on r²SCAN+rVV10's forces at the k-point (¼, ¼, ¼). Values in r²SCAN, PBEsol and LDA are each relaxed again in that functional, on its own lattice, and HSE06's are single points on the r²SCAN+rVV10 structures. Energies, gaps and charges are taken on four k-points that include Γ, after a search for lower electronic states, which also tries spin in the main method, and in the others if the gap is narrow. A gap is between the last filled and the first empty level there, a defect's included. The smooth cutoff is centred at 570 eV, or 510 eV in HSE06. The cell's size and c/a are free, and it keeps its hexagonal shape. The cations are in one fixed quasi-random arrangement. Coordinations are Hoppe's effective ones, with their weighted bond lengths. The dopants' and vacancies' sites aren't searched again in the reversed state, so it can differ in energy. Uniform reversal is a climbing elastic band on which the columns of atoms along c are held in step. The atoms are otherwise free. A barrier is its top over the starting state. That top wasn't tested for a second unstable direction, so a lower way may lie beside it. The polarisation is half the charge that a reversal moves along c, by Berry phases. Those phases, and the images' and the reversed state's energies, are at (¼, ¼, ¼). The steepest slope is the field along c at which the band's own path would run downhill throughout. Nothing is relaxed in a field, so it only estimates the intrinsic coercive field. Real films switch by nuclei and moving walls, at lower fields. The free path holds no atoms, and its barrier depends on the cell's size. It was searched with PET-MAD, on which its way between the saddles rests. The other methods have only the saddle that is highest in the main one.", "known_errors": ["The checks against measurements give mean differences, for r²SCAN+rVV10 unless another method is named. Our marks were set beforehand. A value's is in brackets, and changes between compositions or stresses have to be within 50% of their size, with 80% going the right way.", "The polarisation, against the remanent one of AlScN, AlBN, AlYN, AlGdN, GaScN and ZnMgO films: 7% off on 15 values (mark 10%); the changes are 37% off; 6 of 6 go the right way. This met our marks.", "The steepest slope of a uniform reversal's energy against its polarisation, in stress-free cells, against alloy films' coercive fields: 4.0 times as large on 9 values (mark 50%). This missed our marks. In clamped AlScN it's 6 times. Films switch by nuclei and moving walls.", "That slope's relative changes, against those of coercive fields: the changes are 39% off; 12 of 14 go the right way. This met our marks.", "Barriers have no measured values. Other dopants weren't checked, nor the effects of vacancies.", "VASP's r²SCAN+rVV10 differs by 1% on 6 barriers (of 228 meV per formula unit on average).", "In undoped crystals, on 24 barriers (of 409 meV per formula unit on average), the differences from the RPA are 3% for r²SCAN+rVV10, 4% for r²SCAN, 8% for PBEsol, 4% for LDA and 2% for HSE06.", "The free path is searched twice, the second time harder, and the lower sound one is kept. ", "Our DFT code warns that the Berry phases' mesh is coarse, but 2×2×4 k-points changed 7 polarisations by 0.2% at most.", "Another quasi-random arrangement of the dopants changed 12 uniform barriers by 4% on average, and 19 meV per formula unit at most."], "starting_state": {"r²SCAN+rVV10": {"a_A": 3.254, "c_A": 5.005, "c_over_a": 1.538, "mean_u": 0.3936, "least_and_most_buckling_of_a_column_A": [0.32, 0.63], "volume_per_cation_site_A3": 22.95, "by_element": {"Al": {"coordination": 4.0, "bond_A": 1.904, "bader_charge_e": 2.49}, "Hf": {"coordination": 4.0, "bond_A": 2.038, "bader_charge_e": 2.32}, "Sc": {"coordination": 4.0, "bond_A": 2.079, "bader_charge_e": 1.89}, "Mg": {"coordination": 4.0, "bond_A": 2.065, "bader_charge_e": 1.69}, "N": {"coordination": 3.8, "bond_A": 1.943, "bader_charge_e": -2.3}}}, "gap_eV": {"r²SCAN+rVV10": 3.51, "HSE06": 4.35}}, "uniform_reversal": {"by the layered hexagonal structure": {"motion": "Each buckled layer flattens, and buckles the other way.", "barrier_meV_per_formula_unit": {"r²SCAN+rVV10": 87.4, "r²SCAN": 96.4, "PBEsol": 59.4, "LDA": 53.7, "HSE06": 85.4}, "polarisation_uC_per_cm2": {"r²SCAN+rVV10": 111.6, "r²SCAN": 112.3, "PBEsol": 109.8, "LDA": 110.3}, "steepest_slope_as_a_field_there_and_back_MV_per_cm": {"r²SCAN+rVV10": [13.2, 11.9], "r²SCAN": [14.3, 12.8], "PBEsol": [9.6, 8.6], "LDA": [9.0, 8.0]}, "reversed_state's_energy_meV_per_formula_unit": {"r²SCAN+rVV10": 11.8, "r²SCAN": 11.5, "PBEsol": 10.4, "LDA": 10.9}, "r²SCAN+rVV10": {"anions'_mean_travel_against_the_cations_A": 1.061, "effective_charge_of_an_anion_over_that_travel_e": -3.01, "images": {"charge_switched_uC_per_cm2": [0.0, 7.5, 17.2, 31.1, 50.5, 76.2, 114.3, 149.0, 174.2, 191.9, 205.2, 215.4, 223.2], "energy_meV_per_formula_unit": [0.0, 6.6, 23.8, 49.1, 73.8, 84.2, 80.1, 87.0, 76.9, 56.0, 34.1, 17.9, 11.8], "largest_force_left_eV_per_A": 0.06}}, "top": {"r²SCAN+rVV10": {"a_A": 3.397, "c_A": 4.398, "c_over_a": 1.295, "mean_u": 0.5326, "least_and_most_buckling_of_a_column_A": [-0.17, -0.09], "volume_per_cation_site_A3": 21.97, "by_element": {"Al": {"coordination": 4.2, "bond_A": 1.944, "bader_charge_e": 2.51}, "Hf": {"coordination": 4.7, "bond_A": 2.074, "bader_charge_e": 2.35}, "Sc": {"coordination": 4.7, "bond_A": 2.106, "bader_charge_e": 1.89}, "Mg": {"coordination": 4.6, "bond_A": 2.107, "bader_charge_e": 1.7}, "N": {"coordination": 4.2, "bond_A": 1.986, "bader_charge_e": -2.31}}}, "gap_eV": {"r²SCAN+rVV10": 2.26, "HSE06": 3.07}}}}, "lowest_free_path_found": {"search": "PET-MAD relaxed 10 paths, towards 1 reversed state. The one that was kept, by its r²SCAN+rVV10 top, began as the route by the layered hexagonal structure, taken by single columns. It has 18 high summits in PET-MAD, of which r²SCAN+rVV10 refined 1.", "barrier_meV_per_formula_unit": {"r²SCAN+rVV10": 69.6, "r²SCAN": 67.0, "PBEsol": 64.6, "HSE06": 65.5}, "r²SCAN+rVV10": {"barrier_eV_per_cell": 3.34, "barrier_over_the_lowest_uniform_one": 0.8, "columns_at_the_top": {"under a fifth of the way": 9, "on their way": 1, "over four fifths of the way": 14}}, "top": {"r²SCAN+rVV10": {"a_A": 3.276, "c_A": 4.997, "c_over_a": 1.525, "mean_u": 0.5206, "least_and_most_buckling_of_a_column_A": [-0.62, 0.6], "volume_per_cation_site_A3": 23.22, "by_element": {"Al": {"coordination": 3.9, "bond_A": 1.9, "bader_charge_e": 2.5}, "Hf": {"coordination": 4.0, "bond_A": 2.035, "bader_charge_e": 2.33}, "Sc": {"coordination": 4.0, "bond_A": 2.078, "bader_charge_e": 1.89}, "Mg": {"coordination": 3.9, "bond_A": 2.069, "bader_charge_e": 1.69}, "N": {"coordination": 3.7, "bond_A": 1.941, "bader_charge_e": -2.3}}}, "gap_eV": {"r²SCAN+rVV10": 3.26, "HSE06": 4.12}}}, "changes": {"from": "AlN with Sc on 25% of the cation sites, stress-free", "the barrier to uniform reversal by the layered hexagonal structure, in meV per formula unit": {"r²SCAN+rVV10": -30.0, "r²SCAN": -30.4, "PBEsol": -26.0, "LDA": -26.1, "HSE06": -29.9, "methods_agree_on_the_sign": "yes"}, "the barrier on the lowest free path found, in meV per formula unit": {"r²SCAN+rVV10": -5.6, "r²SCAN": -6.2, "methods_agree_on_the_sign": "yes among these, but there is no value in LDA"}, "the polarisation that reverses by the layered hexagonal structure, in μC/cm²": {"r²SCAN+rVV10": -5.3, "r²SCAN": -5.0, "PBEsol": -5.8, "LDA": -6.3, "methods_agree_on_the_sign": "yes"}}, "r²SCAN+rVV10_structure_at_the_top_by_the_layered_hexagonal_structure": {"cell_A": [[10.19, 0.0, 0.0], [0.0, 11.766, 0.0], [0.0, 0.0, 8.796]], "fractional_positions": {"Al": "0.9967 0.0015 0.9635; 0.1570 0.2460 0.9781; 0.9976 0.1604 0.2179; 0.1669 0.4117 0.2068; 0.9963 0.9997 0.4647; 0.1595 0.2491 0.4527; 0.9962 0.1584 0.7110; 0.9970 0.5027 0.9866; 0.1596 0.9216 0.2183; 0.9993 0.5019 0.4434; 0.1598 0.7526 0.4565; 0.9945 0.6738 0.7090; 0.1579 0.9165 0.7094; 0.3307 0.1696 0.2133; 0.4990 0.4131 0.2082; 0.5048 0.2494 0.4593; 0.3351 0.5000 0.9671; 0.5067 0.7511 0.9566; 0.5021 0.9200 0.2180; 0.5063 0.7548 0.4711; 0.5065 0.9186 0.7103; 0.8399 0.2419 0.9638; 0.6716 0.1614 0.2242; 0.6716 0.9977 0.4598; 0.8357 0.2423 0.4655; 0.6706 0.1579 0.7057; 0.8349 0.7527 0.9613; 0.8388 0.9187 0.2204; 0.6670 0.5021 0.4570; 0.8354 0.7540 0.4663; 0.6737 0.6759 0.7109; 0.8354 0.9180 0.7078", "Hf": "0.1563 0.4155 0.7265; 0.8335 0.4170 0.7199", "Sc": "0.1546 0.7514 0.9739; 0.3285 0.9966 0.9693; 0.5069 0.2474 0.9764; 0.3321 0.9985 0.4649; 0.3305 0.1677 0.7178; 0.5092 0.4163 0.7238; 0.3370 0.6705 0.2176; 0.3341 0.4949 0.4629; 0.3324 0.6766 0.7156; 0.6742 0.9947 0.9717; 0.8314 0.4064 0.2145; 0.6692 0.6753 0.2178", "Mg": "0.9959 0.6711 0.2210; 0.6680 0.5089 0.9750", "N": "0.9990 0.0022 0.2365; 0.1609 0.2481 0.2252; 0.0023 0.1638 0.4807; 0.1503 0.4095 0.4815; 0.9976 0.9998 0.7284; 0.1474 0.2436 0.7420; 0.9974 0.1625 0.9851; 0.1642 0.4167 0.9814; 0.0102 0.4942 0.2249; 0.1668 0.7628 0.2331; 0.9997 0.6628 0.4837; 0.1523 0.9138 0.4798; 0.9954 0.5148 0.7411; 0.1517 0.7579 0.7282; 0.9830 0.6607 0.9778; 0.1512 0.9242 0.9858; 0.3322 0.0041 0.2294; 0.5024 0.2461 0.2341; 0.3295 0.1818 0.4752; 0.5133 0.4105 0.4804; 0.3315 0.9885 0.7262; 0.5154 0.2399 0.7302; 0.3211 0.1739 0.9871; 0.4930 0.4206 0.9831; 0.3310 0.4850 0.2274; 0.5005 0.7649 0.2426; 0.3328 0.6758 0.4790; 0.5127 0.9170 0.4814; 0.3298 0.4981 0.7347; 0.5137 0.7590 0.7229; 0.3449 0.6635 0.9770; 0.4997 0.9073 0.9849; 0.6690 0.9988 0.2351; 0.8360 0.2338 0.2425; 0.6678 0.1629 0.4753; 0.8364 0.4150 0.4787; 0.6707 0.9983 0.7261; 0.8331 0.2356 0.7239; 0.6842 0.1676 0.9918; 0.8460 0.4035 0.9767; 0.6562 0.4952 0.2352; 0.8348 0.7647 0.2441; 0.6692 0.6665 0.4853; 0.8347 0.9209 0.4819; 0.6745 0.5155 0.7285; 0.8353 0.7570 0.7204; 0.6704 0.6833 0.9750; 0.8487 0.9109 0.9833"}}, "notes_on_the_results": {"doubts": ["In LDA no saddle was found near the free path's top, so it has no value there."]}, "run_times": ["one route's r²SCAN+rVV10 relaxations and elastic bands in our DFT code, with starts and steps from PET-MAD (96 atoms): 645 s on 8 vCPUs (AMD EPYC 9755).", "a search for paths with PET-MAD, and its r²SCAN+rVV10 saddles in our DFT code, 2 runs (96 atoms): 2,812 to 5,620 s each on 16 vCPUs (AMD EPYC 9755, Intel Xeon 6975P-C).", "r²SCAN+rVV10 single points in our DFT code, with a search for lower electronic states and Bader charges (96 atoms): 714 s on 8 vCPUs (AMD EPYC 9755).", "the phases, bands and saddle relaxed again in r²SCAN, in our DFT code, with steps from PET-MAD (96 atoms): 483 s on 8 vCPUs (AMD EPYC 9755).", "r²SCAN single points in our DFT code, with a search for lower electronic states (96 atoms): 470 s on 8 vCPUs (AMD EPYC 9755).", "the phases, bands and saddle relaxed again in PBEsol, in our DFT code, with steps from PET-MAD (96 atoms): 480 s on 8 vCPUs (AMD EPYC 9755).", "PBEsol single points in our DFT code, with a search for lower electronic states (96 atoms): 96 s on 8 vCPUs (AMD EPYC 9755).", "the phases, bands and saddle relaxed again in LDA, in our DFT code, with steps from PET-MAD (96 atoms): 613 s on 8 vCPUs (AMD EPYC 9755).", "LDA single points in our DFT code, with a search for lower electronic states (96 atoms): 57 s on 8 vCPUs (AMD EPYC 9755).", "HSE06 single points in our DFT code, with a search for lower electronic states (96 atoms): 41 s on one H100.", "r²SCAN+rVV10 single points in our DFT code, with a search for lower electronic states and Berry phases (96 atoms): 506 s on 8 vCPUs (AMD EPYC 9755).", "r²SCAN single points in our DFT code, with a search for lower electronic states and Berry phases (96 atoms): 518 s on 8 vCPUs (AMD EPYC 9755).", "PBEsol single points in our DFT code, with a search for lower electronic states and Berry phases (96 atoms): 139 s on 8 vCPUs (AMD EPYC 9755).", "LDA single points in our DFT code, with a search for lower electronic states and Berry phases (96 atoms): 131 s on 8 vCPUs (AMD EPYC 9755)."]}